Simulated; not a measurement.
{"formula": "HfAg2", "space_group": "I4/mmm", "property": "relaxed structure and formation energy", "method": {"name": "r²SCAN", "program": "dft", "known_error": "On alloys and other crystals with few anions or none in our tests, it missed measured formation enthalpies by 0.05 eV per atom and volumes by 1.5% on average. Its competing phases and elements may have used any of our builds. Put on one zero, their energies agreed within 0.13 meV per atom in nine of ten, but about one magnetic run in fifty ended in another state."}, "notes": ["A learned potential took the relaxation's first steps, and DFT finished it. No distortion of lower symmetry was looked for, except any that an order of spins or orbitals brings, so the crystal may be unstable against one.", "The values with spin–orbit coupling rest on a further run, with no atom moved and the spins started along c. All the others leave it out.", "The hull is built from a list of measured and predicted phases of these elements, in the same method. Most of those were relaxed by a learned potential and then loosely by DFT, which in a few left the potential's cell as it was.", "In our tests the cohesive energies of 22 transition metals missed by 0.4 eV per atom on average, and a compound carries its elements' errors in proportion.", "The states at the Fermi level are averaged over about 0.1 eV.", "The formation energy is relative to hcp Hf and fcc Ag.", "Our list of phases has no other structure of this formula, so none was compared."], "caution": "Some of these results are doubtful; see the notes after them.", "values": {"formation_energy_eV_per_atom": 0.014, "energy_above_hull_meV_per_atom": 87, "cohesive_energy_eV_per_atom": 4.02, "band_gap_eV": 0.0, "states_at_fermi_level_per_eV_per_atom": 0.3, "unenhanced_sommerfeld_coefficient_mJ_per_K2_per_mol_of_atoms": 0.7, "density_g_per_cm3": 11.85, "volume_Å3_per_atom": 18.41, "magnetic_order": "ferromagnetic", "kind_of_order_is_decided_in_this_method": false, "net_moment_μB_per_formula_unit": 0.35, "formation_energy_with_spin_orbit_eV_per_atom": 0.012, "band_gap_with_spin_orbit_eV": 0.0, "states_at_fermi_level_with_spin_orbit_per_eV_per_atom": 0.3, "dimensions_of_bonding": 3, "is_polar": false, "nearest_neighbours_Å": {"Ag–Ag": 2.85, "Hf–Ag": 2.92}, "neighbours": {"Hf": "10 Ag (8 at 2.92 and 2 at 2.95 Å) and 4 Hf at 3.51 Å", "Ag": "5 Ag (4 at 2.85 and 1 at 3.08 Å) and 5 Hf (4 at 2.92 and 1 at 2.95 Å)"}, "lowest_mixture_of_other_formulas": [{"formula": "HfAg", "space_group": "P4/nmm", "share_of_atoms": 0.667, "formation_energy_eV_per_atom": -0.11, "structure_is_from": "the Materials Project"}, {"formula": "Ag", "share_of_atoms": 0.333}], "energy_above_that_mixture_meV_per_atom": 87}, "structure": {"cell": {"a": 3.507, "c": 8.98}, "sites": [["Hf", "2a", 0, 0, 0], ["Ag", "4e", 0, 0, 0.3287]], "relaxed_in": "r²SCAN", "before_relaxation": {"source": "a calculated one from the Alexandria database", "space_group": "I4/mmm", "cell": {"a": 3.546, "c": 8.987}, "sites": [["Hf", "2a", 0, 0, 0], ["Ag", "4e", 0, 0, 0.3296]]}}, "notes_on_the_results": {"notes": ["The relaxed crystal is itself among the listed phases, one built by analogy with a form of ZrAg₂.", "The magnetic order is undecided, since the lowest states are too close to rank with confidence. DFT often gives a metal weak moments that the real one lacks, so this one's may not be real.", "Its electrons could fill whole bands, but these overlap the next by at least 0.86 eV."]}, "run_times": {"relaxation_and_ground_state": ["The learned potential PET-MAD, first guess at the structure, which DFT may not use (3 atoms): 16 s on 4 vCPUs (AMD EPYC).", "r²SCAN single point, 6 runs: from 4 s (3 atoms, 576 k-points, light settings) to 35 s (6 atoms, 288 k-points, spin-polarised, light settings) on 4 vCPUs (Intel Xeon), summing to 1.7 min.", "r²SCAN single point, 2 runs (spin-polarised): 53 s (6 atoms, 2,000 k-points) and 59 s (12 atoms, 144 k-points, light settings) on 16 vCPUs (Intel Xeon).", "r²SCAN relaxation (3 atoms, 864 k-points, spin-polarised, 6 steps): 19 s on 4 vCPUs (Intel Xeon).", "r²SCAN relaxation, 2 runs (spin-polarised, 4 steps): 10 s (3 atoms, 4,000 k-points) and 23 s (6 atoms, 2,000 k-points) on 16 vCPUs.", "r²SCAN single point with band energies (3 atoms, 4,000 k-points, bands at 348 k-points, spin-polarised): 13 s on 16 vCPUs (Intel Xeon).", "r²SCAN single point with density of states (3 atoms, 3,087 k-points, spin-polarised): 30 s on 4 vCPUs (Intel Xeon).", "r²SCAN+SOC single point with density of states (3 atoms, 3,087 k-points): 33 s on 16 vCPUs (Intel Xeon).", "Together these used 62 vCPU-minutes."]}}